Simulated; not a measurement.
{"formula": "CaCuF6", "space_group": "R-3m", "property": "magnetic ordering temperature, exchange couplings and magnons", "method": {"name": "r²SCAN linear response, with a classical Monte Carlo", "program": "The DFT code and UppASD 6.0.2", "known_error": "Our tests had too few crystals with such spins to give its error, but a weak ferromagnet's temperature can be over ten times too high."}, "notes": ["These values belong to the calculated collinear order, which may well not be the real one, and another order would have others.", "The spins are turned slightly, with all the electrons free to relax, and the energy is mapped on E = −Σ J e·e over pairs of unit vectors, so a positive J favours parallel spins.", "The response is on a k-mesh of 1,152 points, with 92 empty bands and a smearing of 0.1 eV.", "The Curie–Weiss temperature is much rougher than an ordering temperature, and can have the wrong sign where couplings compete.", "The remaining notes are on the crystal's structure and ground state.", "Without a U, r²SCAN can turn an insulating oxide or halide with moments into a metal.", "r²SCAN can give a metal moments that are too large, or that the real one lacks, and can choose the wrong order."], "caution": "Some of these results are doubtful; see the notes after them.", "values": {"curie_temperature_K": null}, "structure": {"cell": {"a": 7.038, "c": 6.371}, "sites": [["Ca", "3a", 0, 0, 0], ["Cu", "3b", 0, 0, 0.5], ["F", "18h", 0.117, 0.883, 0.677]], "relaxed_in": "r²SCAN", "starting_structure": "a calculated one from the Alexandria database"}, "ground_state": {"method": "r²SCAN", "program": "dft", "energy_above_hull_meV_per_atom": 68, "magnetic_order": "ferromagnetic", "kind_of_order_is_decided_in_this_method": false}, "notes_on_the_results": {"notes": ["This response gave KCuF₃ over four times its measured temperature, so for a fluoride with spins on Cu none of the figures below is given as a value.", "An oxide or a halide without a gap is often a false metal, whose couplings can be far from the real crystal's.", "In this calculation it is a metal. Its spins are Cu 1.00 μB, with what they induce around them.", "The chief couplings in meV, each with the first atom's number of such neighbours: Cu–Cu +0.11 (6 at 4.58 Å), +16.5 (6 at 5.88 Å), −1.1 (6 at 7.04 Å), −0.9 (6 at 9.42 Å). They are chosen by strength, number and nearness, and the strongest left out is Cu–Cu −0.9 (6 at 11.76 Å).", "All of one atom's couplings add up to: Cu +88.3 meV. The model fades them out between 7 and 14 Å, and each sum is of the faded ones, though the chief couplings are given whole.", "In the model this order is stable against every small turn, so no spiral, canting or other order lies lower.", "In a classical Monte Carlo (UppASD) it orders at 240 K, against 341 K in mean field. Moments this small change their size as they turn, which the model leaves out, so the temperatures may be wrong by a factor of two or more. The Curie–Weiss temperature is +341 K.", "Magnons, by UppASD's linear spin-wave theory without anisotropy: their band is 401 meV wide, and the stiffness D of ħω = Dq² is 800 meV Å², the geometric mean of three principal values that run from 600 to 1400. That is an exchange stiffness A of 3.5 pJ/m. The higher magnons would be broadened by the electrons' spin flips. The model holds these small moments at a fixed size, so its magnons may be far off.", "The remaining notes are on the crystal's structure and ground state.", "Another structure of this formula, one from Alexandria in space group P-1, lies 8 meV per atom below the crystal.", "The magnetic order is undecided, since the lowest states are too close to rank with confidence.", "The Cu ions lie on a symmetry axis and, by a rough count from the net moment, may have their d level partly filled, and no run started from a Jahn–Teller distortion that alternates from ion to ion. So r²SCAN could have missed a gap that needs such a distortion, or an order of the orbitals or charges."]}, "run_times": {"this_property": ["r²SCAN single point (8 atoms, 160 k-points, spin-polarised, light settings): 7 s on 4 vCPUs (Intel Xeon).", "r²SCAN single point with exchange couplings (8 atoms, 1,152 k-points, spin-polarised): 9.3 min on 16 vCPUs (Intel Xeon).", "UppASD, classical Heisenberg Monte Carlo temperature scan with the model's ground state and spin waves (1 spin and 62 couplings per cell, supercells of some thousands of spins): 28 s on 16 vCPUs (AMD EPYC).", "Together these used 2.6 vCPU-hours."]}}